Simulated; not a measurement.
{"formula": "Hf2Fe3Ir", "space_group": "R-3m", "property": "Bader charges", "method": {"name": "r²SCAN, with Bader's analysis of the density", "program": "our DFT code", "known_error": "In our tests on over 100 crystals, our DFT code's and VASP's mean charges of an element differed by 0.01 e in the median, and by about 0.3 e at most, in perchlorates, where our DFT code's match a calculation with all the electrons."}, "notes": ["A Bader charge is not an oxidation state: in a salt it's usually smaller, and in an alloy it also counts how the atoms share the space.", "Our own script averages the atoms' charges, and gives any maximum of the density on a bond between two like atoms of a non-metal or metalloid to those atoms.", "Electrons between the atoms, as in an electride, count as an atom's unless the density has a maximum there.", "The values leave out spin–orbit coupling.", "The remaining notes are on the crystal's structure and ground state.", "r²SCAN puts the magnetic metals Cr, Fe and Co too low in energy beside many of their compounds, so one that has been made can seem unstable, most of all where that element is among its competing phases.", "r²SCAN can give a metal moments that are too large, or that the real one lacks, and can choose the wrong order."], "structure": {"cell": {"a": 4.981, "c": 12.705}, "sites": [["Hf", "6c", 0, 0, 0.3766], ["Fe", "9d", 0.5, 0, 0.5], ["Ir", "3a", 0, 0, 0]], "relaxed_in": "r²SCAN", "starting_structure": "a calculated one from the Alexandria database"}, "values": {"mean_charges_e": {"Hf": 1.47, "Fe": -0.28, "Ir": -2.1}, "mean_basin_volumes_Å3": {"Hf": 14.1, "Fe": 13.5, "Ir": 22.3}}, "ground_state": {"method": "r²SCAN", "program": "our DFT code", "energy_above_hull_meV_per_atom": 6, "magnetic_order": "ferromagnetic"}, "run_times": {"this_property": ["Our DFT code, r²SCAN single point with Bader charges (6 atoms, 1,024 k-points, spin-polarised): 42 s on 4 vCPUs (AMD EPYC)."]}}